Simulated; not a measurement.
{"formula": "Sc2HfIr3", "space_group": "P4/mmm", "property": "orbital make-up of the electronic states", "method": {"name": "r²SCAN, with Löwdin's projections of the states", "program": "our DFT code", "known_error": "In our tests on 61 crystals, our DFT code and VASP agreed within 0.05 eV on a centre and 1 point on a share nine times in ten, but another choice of orbitals often changes a share by 10 to 60% of itself, and typically moves a centre by 0.1 eV, or by 0.3 for an early metal's d and 0.7 for a metal's p."}, "notes": ["Our DFT code projects the states on free atoms' orbitals, made orthogonal by Löwdin's method, and our own script averages over energy, so counts and shares are approximate.", "A shell's centre is the mean energy of the middle 80% of its filled states, over all its element's atoms, and its marks are the means around their 10% and 90% points. Its count includes its share of the bonds, so a formally empty shell has one too.", "Energies are from the Fermi level, and states are counted down to −12 eV, or −17 for Sc 3d and Hf 5d. A shell may have gaps between its marks, so its centre is a mean and needn't be a level. Weight in a distant band can pull a mark far out, and the centre too.", "Densities of states are of both spins, and are converged to about 5%, except beside narrow peaks and in dips. Those at the Fermi level are averaged over about 0.1 eV, so beside a steep edge they take in its tail.", "The rest of the states lies in shells that aren't named, such as most elements' outer s, or in no orbital, as between the atoms. Most metals' empty p shells aren't projected on, so their neighbours' counts and shares take in part of that weight.", "The d shell of Sc is wide enough to take in part of the neighbours' states, so its weight in the filled states and at the Fermi level can be too high.", "These states are calculated without spin–orbit coupling, which would split Hf 5d and Ir 5d."], "caution": "The crystal's structure or ground state is in some doubt; see the notes after the results.", "structure": {"cell": {"a": 3.14, "c": 10.3}, "sites": [["Sc", "2g", 0, 0, 0.3379], ["Hf", "1a", 0, 0, 0], ["Ir", "1d", 0.5, 0.5, 0.5], ["Ir", "2h", 0.5, 0.5, 0.164]], "relaxed_in": "r²SCAN", "starting_structure": "a calculated one from the Alexandria database"}, "values": {"filled_shells": {"Sc 3d": {"electrons_per_atom": 1.8, "centre_eV": -3.09, "lower_mark_eV": -5.1, "upper_mark_eV": -1.0}, "Hf 5d": {"electrons_per_atom": 3.0, "centre_eV": -3.91, "lower_mark_eV": -5.8, "upper_mark_eV": -1.3}, "Ir 5d": {"electrons_per_atom": 8.0, "centre_eV": -3.36, "lower_mark_eV": -4.9, "upper_mark_eV": -1.9}}, "states_at_the_fermi_level_per_eV_per_atom": 0.31, "mean_states_per_eV_per_atom_in_ranges_from_the_fermi_level": {"−1.5 to 0 eV": 0.32, "−0.3 to 0 eV": 0.27, "0 to 0.3 eV": 0.43, "0 to 1.5 eV": 0.84}, "shares_at_the_fermi_level_percent": {"Ir 5d": 38, "Sc 3d": 21, "Hf 5d": 20, "the rest": 21}, "states_at_the_fermi_level_per_eV_per_atom_of_its_element": {"Sc 3d": 0.19, "Hf 5d": 0.37, "Ir 5d": 0.24}}, "ground_state": {"method": "r²SCAN", "program": "our DFT code", "energy_above_hull_meV_per_atom": 17, "magnetic_order": "none"}, "notes_on_the_results": {"notes": ["Within 1.5 eV of the Fermi level the density of states, per eV and atom and averaged over about 0.1 eV, is highest (1.31) at the upper end of that range. Within 1.5 eV of the Fermi level it is lowest (0.20) at −0.95 eV.", "The remaining notes are on the crystal's structure and ground state.", "Another structure of this formula, one from Alexandria in space group Cmmm, lies 6 meV per atom below the crystal."]}, "run_times": {"this_property": ["Our DFT code, r²SCAN single point with density of states (6 atoms, 484 k-points, 3,087-point k-mesh for the density of states): 27 s on 4 vCPUs (AMD EPYC)."]}}